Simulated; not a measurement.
{"property": "XPS core-level shifts at a defect", "host": "4H-SiC", "formula": "SiC", "space_group": "P6_3mc", "defect": "vanadium (V, which isn't a vacancy) on a site of Si next to an interstitial C", "symbol": "V_Si–C_i(+3)", "charge": 3, "series": ["Core-level shifts of V in 4H-SiC", "Core-level shifts of the host's atoms around a guest on a site of Si next to an interstitial C in 4H-SiC"], "method": "Every value is calculated by DFT, and not measured, in the plane-wave PAW program VASP 6.6.1. The cell has 160 sites, on a lattice from r²SCAN in our DFT code, with one mean-value k-point, a cutoff of 410 eV and the PAW files C, Si_GW and V_sv. The start is the lowest state of this charge in an earlier search of many sites, shapes and spins, in r²SCAN and HSE06. Its relaxation is in the meta-GGA r²SCAN, as a closed shell. That state's bonds, charges and core levels are used to choose at most three atoms, within 5.5 Å of the defect. On that structure, r²SCAN, the screened hybrid HSE06 and the GGA PBEsol give each one's binding energy as the difference of two total energies (ΔSCF), without and with a whole core hole. Its electron leaves the cell, the valence electrons relax, and the atoms and the other core electrons are held. The hole has no spin, and there is no spin–orbit coupling. Such an energy holds a constant of the PAW file, so only its shift is given, from a reference in the same supercell. Our own code aligns each cell with the perfect one by its far atoms' core levels, and takes out the potential of a charged defect's images, as Kumagai and Oba's point charges (Phys. Rev. B 89, 195205) in the crystal's calculated static permittivity. Bader charges are from critic2, with the smooth valence density summed in the whole density's basins, so they can differ from all-electron ones. The warm-ups start from neutral atoms' density, which in a charged cell draws a harmless warning from VASP's mixer (BRMIX).", "definitions": "A positive shift is to a higher binding energy. It's that between two peaks of one sample, with one Fermi level, in the limit of few defects. A defect that moves the Fermi level also moves all the peaks together, which isn't counted. A charged defect's own potential is counted, with no screening by free carriers or by a nearby defect of the other sign. The initial-state part is from the Kohn–Sham core level in the ground state, and the screening part is the rest, which is negative where the electrons screen the hole better than at the reference. The final state is the one that an SCF with a closed shell reached, and there are no satellites, widths or intensities. Few atoms lie beside a dilute defect, so a shift doesn't show that its peak could be seen. A small v is a vacancy.", "lab_check": "This method missed its lab check, whose mark was a mean miss of 25%. On 36 shifts of a host's atom with one or two known bonds changed, r²SCAN's mean miss was 0.63 eV, or 56% of the measured shifts' mean size (59% in HSE06 and 52% in PBEsol). Of the 34 that were measured at 0.3 eV or more, it gave 33 the right sign and 1 almost no shift, but it gave the smaller shift of Si–H in silicon the wrong sign. All are lines of O, C, Si, Ge or As, so no metal's line was checked, and none was measured at a lone defect in a bulk crystal. They are of the same bond at a surface, at an interface or in a film, where its strain, screening and charge differ. Our shift was too large in 13 of the 14 where our defect was charged (mostly O–H), and too small in 15 of the 22 where it was neutral. On 6 shifts between two forms of a guest, mostly in heavily doped or implanted samples, r²SCAN's mean miss was 2.55 eV (89%), with every sign right. Most of that miss is from two shifts in SiO₂ between forms of opposite charge, which it made about 2.5 times too large.", "known_error": "In our tests in r²SCAN, a cell about twice as large moved 35 shifts at 16 charged defects by a mean 0.02 eV (1.5% of their mean size) and at most 0.08, and 12 shifts at 6 neutral ones by a mean 0.04 eV (6%) and at most 0.15, at a deep defect in silicon. A cutoff of 600 eV with harder PAW files for the light elements moved 20 shifts by a mean 0.01 eV (0.7%). Like atoms' core levels in the perfect cells differ by up to 0.04 eV, and mostly by under 0.01, so a shift of under 0.1 eV means little. Searching 61 defects again, with three times the random moves, found a lower state at 7 of their 183 stable charges (4%).", "notes": ["In our tests on a few gas molecules, the frozen core of this PAW file for Si made Si 2p shifts about 10% larger than all-electron ΔSCF's in PySCF with bonds to F or Cl, and about 20% with bonds to O."], "lines": [{"line": "V 2p", "atom": "V1", "which": "the defect's own V", "neighbours_in_r²SCAN": "5 C at 1.85 to 2.10 Å and 3 Si at 2.45 to 2.55 Å", "Bader_charge_in_r²SCAN_e": 1.46, "against": "the line of V_Si(+1) in the same crystal", "note": "With the hole the far atoms feel only part of the charge that they do of a hole in the perfect crystal (59% in r²SCAN and 59% in PBEsol). So some charge may have fallen towards that hole, or another final state may lie close by, and this shift is less sure. With the hole in the reference the lowest empty level lies only 0.17 eV in PBEsol above the highest filled one, at this k-point. So some charge may have fallen towards that hole, or another final state may lie close by, and this shift is less sure.", "shift_eV": {"r²SCAN": -0.05, "HSE06": -0.09, "PBEsol": 0.02}, "agreement_between_methods": "The three methods agree that it's within 0.1 eV of zero. They span 0.11 eV.", "parts_in_r²SCAN_eV": {"initial_state": -0.04, "screening": -0.01}, "alignment_and_images_included_in_r²SCAN_eV": 0.69, "reference_sites_in_r²SCAN": [{"neighbours": "4 C at 1.91 to 1.92 Å", "Bader_charge_e": 1.62}]}, {"line": "C 1s", "atom": "C2", "which": "part of the defect itself, on no site of C's own or sharing one", "neighbours_in_r²SCAN": "2 C at 1.41 Å and 1 V at 1.85 Å", "Bader_charge_in_r²SCAN_e": -0.49, "against": "the mean line of C's sites in the perfect crystal", "no_value": {"r²SCAN": "With the core hole, the far atoms feel about half of the usual charge or less, by a rough test of ours. So unless a filled defect level is only polarised, the valence band may have given the defect much of an electron, leaving a hole spread over the cell, whose energy this cell can't give."}}, {"line": "Si 2p", "atom": "Si10", "which": "the Si whose bonds the defect changes most, or one of several such, which is on or near a site of its own, 2.6 Å from the nearest part of the defect", "neighbours_in_r²SCAN": "4 C at 1.83 to 2.31 Å and 1 V at 2.55 Å", "Bader_charge_in_r²SCAN_e": 2.53, "against": "the line of Si on the same kind of site in the perfect crystal", "shift_eV": {"r²SCAN": 1.89, "HSE06": 2.04, "PBEsol": 1.8}, "shift_from_the_mean_line_of_all_its_sites_eV": {"r²SCAN": 1.91, "HSE06": 2.06, "PBEsol": 1.82}, "agreement_between_methods": "The three methods agree on the sign. They span 0.24 eV, or 13% of their mean size.", "parts_in_r²SCAN_eV": {"initial_state": 2.07, "screening": -0.18}, "alignment_and_images_included_in_r²SCAN_eV": 0.99, "reference_sites_in_r²SCAN": [{"share": 0.5, "neighbours": "4 C at 1.88 to 1.89 Å", "Bader_charge_e": 2.74, "shift_from_the_mean_eV": -0.02}, {"is_this_atom's": true, "share": 0.5, "neighbours": "4 C at 1.89 to 1.90 Å", "Bader_charge_e": 2.73, "shift_from_the_mean_eV": 0.02}]}], "structure_in_r²SCAN": {"shape": "One V lies between the sites, with 5 C at 1.85 to 2.10 Å and 3 Si at 2.45 to 2.55 Å. One C lies 0.86 Å from a 4-fold site of Si, with 2 C at 1.41 Å and 1 V at 1.85 Å. Those two atoms are 1.85 Å apart. The site of Si that holds C is of kind 1 of 2, which has 4 C at 1.88 to 1.89 Å in the perfect crystal.", "largest_force_eV_per_Å": 0.03, "triplet_above_the_closed_shell_at_this_structure_and_k_point_eV": 1.12, "nearest_and_most_shifted_atoms": {"columns": "atom, x, y and z (Å from the defect's middle), Bader charge (e), and initial-state shift (eV; C 1s, Si 2p and V 2p) from its own site in the perfect crystal, or for one of the defect's own atoms from its reference", "rows": ["V1 -0.374 0.219 -0.817 +1.46 -0.04", "C2 0.374 -0.219 0.817 -0.49 +3.83", "C3 -0.036 0.018 2.143 -1.56 +2.29", "C4 1.325 -0.764 -0.074 -1.46 +3.11", "C5 -0.205 2.045 -0.484 -2.22 +1.68", "C6 -1.871 -0.843 -0.479 -2.22 +1.68", "C7 -0.219 0.129 -2.878 -2.58 +2.57", "Si8 -0.192 2.061 -2.427 +2.67 +1.46", "Si9 -1.879 -0.864 -2.427 +2.67 +1.47", "Si10 1.374 -0.789 -2.381 +2.53 +2.07", "Si11 -0.133 -1.780 2.815 +2.73 +1.15", "Si12 1.474 1.001 2.815 +2.73 +1.14", "Si13 1.378 -2.677 0.304 +2.73 +1.34", "Si14 3.014 0.144 0.304 +2.73 +1.36", "C15 1.398 -2.616 2.157 -2.73 +0.97", "C16 2.963 0.095 2.158 -2.73 +0.97"]}, "references": {"V_Si(+1)": "One V lies on a 4-fold site of Si, with 4 C at 1.91 to 1.92 Å. The site of Si that holds V is of kind 2 of 2, which has 4 C at 1.89 to 1.90 Å in the perfect crystal."}, "primitive_cell_Å": ["3.0779 0.0000 0.0000", "-1.5390 2.6655 0.0000", "0.0000 0.0000 10.0772"], "supercell_matrix": [[0, 4, 0], [2, -1, -1], [-5, -2, 0]], "nearest_image_Å": 12.3}, "run_times": ["r²SCAN relaxation in VASP, with core levels and a triplet's single point, 2 runs (160 to 161 atoms): 508 to 610 s each on 16 vCPUs (AMD EPYC).", "r²SCAN relaxation of the perfect cell in VASP, with core levels and Bader charges (160 atoms): 369 s on 16 vCPUs (AMD EPYC).", "r²SCAN single point in VASP, and its Bader charges in critic2, 3 runs (160 to 161 atoms): 160 to 228 s each on 16 vCPUs (AMD EPYC, Intel Xeon).", "r²SCAN single points without a core hole and with each, in VASP, from a semilocal warm-up, 4 runs (160 to 161 atoms): 379 to 1,007 s each on 16 vCPUs (AMD EPYC, Intel Xeon).", "HSE06 single point without a core hole, in VASP, from a semilocal warm-up, 3 runs (160 to 161 atoms): 604 to 975 s each on 16 vCPUs (AMD EPYC).", "HSE06 single point with a core hole, in VASP, from a semilocal warm-up, 7 runs (160 to 161 atoms): 397 to 5,241 s each on 16 vCPUs (AMD EPYC, Intel Xeon).", "PBEsol single points without a core hole and with each, in VASP, from a semilocal warm-up, 4 runs (160 to 161 atoms): 191 to 600 s each on 16 vCPUs (AMD EPYC).", "PBEsol single point without a core hole, in VASP, from a semilocal warm-up (160 atoms): 72 s on 16 vCPUs (AMD EPYC)."]}